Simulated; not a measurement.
{"material": "amorphous Si₆₄N₂₂H₁₄ at 2.447 g/cm³", "family": "covalent amorphous films", "design": {"base": "Si", "second": "H", "second_percent": 14, "third": "N", "third_percent": 22, "fourth": null, "fourth_percent": 0, "packing": 99}, "nominal_atomic_percent": {"H": 14.0, "N": 22.0, "Si": 64.0}, "method": "One cell of this glass, which learned potentials quenched from the melt and DFT then relaxed. One cell's values scatter about the glass's. Springs hindered gas molecules from forming while it was hot, and where there is Si they also hinder any O from bonding to C or H. The density is an input. So fast a quench leaves far more dangling bonds than a real film has, and the composition may really crystallise or unmix. VASP then calculated the cells in r²SCAN+rVV10 at one k-point, without spin. A cell counts as relaxed if no force is over 0.15 eV/Å. A learned potential proposes how the ions follow a strain or a field, and directions in which it slides are pinned. That can leave one cell's modulus a fifth too high. The moduli are Voigt's averages, an upper bound. Neighbours are counted within 0.4 Å of the sum of their covalent radii but not across four-membered rings, and their means are over the atoms other than hydrogen. The mean bond length averages each kind of bond's median, and leaves out bonds to hydrogen. The formation energy is from the elements' crystals and molecules, whose runs had their own cutoff and k-meshes, with no correction. The electrons' responses are plain r²SCAN's. The spectrum is of independent electrons on a finer mesh, with the empty bands raised by HSE06's shift. The index is at 633 nm, from ε∞ in a finite field, with that spectrum's dispersion. A defect's absorption can pull a cell's index below √ε∞.", "check_against_measurements": {"summary": "Against measurements on deposited films, at their measured densities, this method's mean error, and its root-mean-square error in a change, were: Young's modulus 15% high and 31% (9 cases, and 4 with no value); index 31% high and 76% (10 cases, and 7 with no value); dielectric constant κ 4% low and 23% (13 cases, and 1 with no value). Over amorphous materials of all sorts, they were 1% high and 2% for 50 bond lengths, and 1% high and 13% for 53 coordination numbers. The index did no better than predicting no change. No formation energy or thermal conductivity was compared.", "properties": {"Young's modulus": {"bar": "missed, with an error in a change of 31%, against a bar of 22% and 143% for predicting no change", "least_change_taken_as_resolved": "37%"}, "dielectric constant κ": {"bar": "missed, with an error in a change of 23%, against a bar of 15% and 40% for predicting no change", "least_change_taken_as_resolved": "27%"}, "mean bond length": {"bar": "missed, with an error in a change of 2.7% among films, against a bar of 2% and 22% for predicting no change", "least_change_taken_as_resolved": "4%"}, "mean coordination number": {"bar": "missed, with an error in a change of 13% (15% among films), against a bar of 10% and 69% for predicting no change", "least_change_taken_as_resolved": "17%"}}, "failed": {"refractive index": "an error in a change of 76%, against a bar of 3.5% and 18% for predicting no change"}}, "atoms_in_the_cell": {"H": 15, "N": 25, "Si": 71}, "density_g_per_cm3": 2.447, "youngs_modulus_gpa": 128.151, "mean_coordination": 3.729, "mean_bond_length_angstrom": 2.084, "formation_energy_ev_per_atom": -0.24, "pressure_gpa": 2.601, "static_dielectric_constant": 15.072, "refractive_index": 3.49, "bulk_modulus_gpa": 89.766, "shear_modulus_gpa": 50.77, "electronic_dielectric_constant": 11.342, "hse06_gap_between_levels_at_gamma_ev": 0.856, "failures": [], "structure_from_the_learned_potential": {"cubic_cell_side_angstrom": 11.699, "positions_angstrom": {"H": [[0.94, 4.567, 6.33], [3.882, 2.623, 3.486], [8.773, 4.825, 4.489], [3.406, 6.728, 5.241], [9.813, 10.205, 5.377], [6.323, 5.062, 4.958], [10.038, 6.454, 7.074], [10.965, 0.631, 7.372], [2.955, 9.89, 4.361], [4.332, 9.284, 6.238], [0.701, 2.406, 6.29], [0.563, 6.403, 5.626], [8.86, 6.998, 5.307], [4.762, 9.388, 2.537], [6.059, 5.043, 8.705]], "N": [[1.928, 7.009, 7.409], [1.077, 2.751, 3.791], [3.549, 2.429, 6.086], [11.171, 8.563, 8.008], [9.643, 6.686, 9.63], [6.202, 9.585, 8.114], [8.303, 8.282, 7.736], [4.85, 0.631, 4.984], [5.524, 7.311, 7.636], [3.848, 6.328, 9.468], [3.961, 5.007, 7.08], [11.221, 5.191, 3.951], [7.533, 6.683, 2.379], [1.576, 9.635, 6.561], [0.995, 10.828, 8.951], [1.964, 0.369, 5.21], [0.21, 7.347, 5.414], [10.927, 0.863, 4.864], [11.22, 7.778, 2.661], [6.898, 7.368, 10.152], [3.328, 9.034, 8.627], [3.396, 11.589, 7.525], [9.266, 7.381, 4.461], [1.646, 4.853, 5.615], [0.39, 10.021, 4.119]], "Si": [[5.053, 10.832, 1.92], [7.444, 0.063, 10.721], [11.052, 1.376, 10.978], [6.424, 11.252, 8.725], [3.44, 0.72, 6.021], [2.75, 5.941, 6.304], [3.214, 0.447, 10.797], [3.477, 8.106, 0.203], [5.978, 11.394, 4.051], [10.3, 3.647, 11.331], [7.741, 0.246, 6.97], [11.452, 0.606, 1.389], [9.099, 3.888, 1.645], [4.429, 0.57, 8.816], [7.121, 2.918, 2.471], [5.874, 8.056, 11.477], [4.766, 8.025, 3.367], [9.532, 1.944, 4.754], [10.286, 7.789, 1.179], [1.189, 2.293, 2.11], [0.949, 10.372, 0.998], [6.54, 2.365, 10.631], [6.587, 3.626, 4.672], [5.37, 2.94, 0.928], [8.084, 8.033, 3.375], [3.198, 10.382, 0.521], [1.2, 0.734, 9.693], [7.913, 0.926, 3.342], [6.452, 9.116, 4.684], [4.487, 5.088, 1.204], [6.833, 7.977, 8.569], [7.861, 2.529, 6.356], [0.73, 8.16, 6.816], [7.559, 9.581, 6.731], [4.653, 2.391, 4.737], [11.421, 4.227, 8.157], [4.686, 8.837, 7.584], [1.585, 2.878, 8.732], [8.256, 3.863, 10.086], [4.91, 5.827, 8.24], [0.758, 4.162, 0.785], [1.256, 6.916, 10.728], [3.263, 5.699, 10.966], [3.209, 2.078, 0.724], [11.039, 5.607, 9.98], [2.607, 7.438, 8.951], [9.684, 11.477, 10.033], [0.038, 8.737, 11.333], [2.31, 5.351, 2.221], [11.318, 9.79, 9.293], [3.606, 3.362, 7.522], [1.743, 10.385, 5.045], [9.798, 7.488, 8.089], [0.756, 8.977, 2.782], [9.677, 0.904, 8.057], [8.669, 6.101, 1.162], [10.877, 6.917, 4.113], [2.291, 3.592, 10.838], [10.63, 10.921, 4.348], [9.88, 4.099, 3.807], [8.692, 9.428, 1.608], [9.291, 3.212, 8.104], [5.931, 6.843, 1.766], [2.673, 7.638, 2.434], [1.135, 4.478, 4.036], [8.194, 6.219, 10.532], [5.564, 2.545, 8.483], [9.562, 11.364, 2.377], [2.312, 10.306, 7.955], [0.769, 1.607, 5.063], [6.751, 10.095, 0.502]]}}, "structure_relaxed_by_dft": {"cubic_cell_side_angstrom": 11.699, "positions_angstrom": {"H": [[1.01, 4.519, 6.312], [3.897, 2.682, 3.508], [8.783, 4.814, 4.48], [3.433, 6.752, 5.22], [9.857, 10.223, 5.429], [6.332, 5.102, 4.953], [9.996, 6.401, 7.041], [10.894, 0.657, 7.375], [2.996, 9.866, 4.407], [4.38, 9.309, 6.189], [0.732, 2.396, 6.325], [0.607, 6.385, 5.594], [8.876, 6.964, 5.319], [4.449, 9.577, 2.781], [6.138, 5.041, 8.619]], "N": [[1.954, 7.004, 7.416], [1.098, 2.75, 3.804], [3.552, 2.427, 6.101], [11.158, 8.519, 7.999], [9.642, 6.652, 9.627], [6.208, 9.575, 8.129], [8.301, 8.254, 7.737], [4.874, 0.659, 4.99], [5.514, 7.313, 7.598], [3.905, 6.308, 9.453], [3.962, 4.996, 7.08], [11.237, 5.183, 3.914], [7.494, 6.708, 2.379], [1.547, 9.631, 6.57], [0.967, 10.804, 8.96], [1.983, 0.358, 5.213], [0.231, 7.326, 5.401], [10.95, 0.874, 4.853], [11.214, 7.787, 2.657], [6.896, 7.364, 10.139], [3.341, 9.037, 8.604], [3.382, 11.586, 7.533], [9.267, 7.347, 4.462], [1.674, 4.87, 5.593], [0.415, 10.031, 4.104]], "Si": [[5.067, 10.816, 1.981], [7.422, 0.057, 10.746], [11.033, 1.352, 10.989], [6.392, 11.254, 8.747], [3.456, 0.718, 6.025], [2.779, 5.955, 6.293], [3.181, 0.453, 10.8], [3.473, 8.189, 0.104], [6.036, 11.433, 4.083], [10.276, 3.591, 11.348], [7.7, 0.252, 6.974], [11.457, 0.573, 1.396], [9.06, 3.904, 1.639], [4.396, 0.558, 8.847], [7.091, 2.942, 2.486], [5.861, 8.071, 11.447], [4.738, 8.107, 3.341], [9.567, 1.97, 4.745], [10.278, 7.803, 1.174], [1.185, 2.247, 2.131], [0.97, 10.354, 0.967], [6.509, 2.393, 10.655], [6.605, 3.653, 4.708], [5.329, 2.976, 0.939], [8.076, 8.026, 3.402], [3.239, 10.405, 0.52], [1.173, 0.725, 9.684], [7.935, 0.961, 3.344], [6.46, 9.137, 4.701], [4.446, 5.144, 1.169], [6.822, 7.957, 8.549], [7.926, 2.538, 6.347], [0.73, 8.134, 6.815], [7.58, 9.576, 6.762], [4.661, 2.428, 4.762], [11.397, 4.223, 8.158], [4.69, 8.846, 7.547], [1.556, 2.844, 8.689], [8.223, 3.882, 10.126], [4.951, 5.81, 8.209], [0.79, 4.092, 0.729], [1.32, 6.91, 10.764], [3.246, 5.599, 10.891], [3.186, 2.059, 0.753], [11.078, 5.598, 9.97], [2.649, 7.437, 8.972], [9.657, 11.451, 10.061], [0.038, 8.707, 11.324], [2.29, 5.375, 2.19], [11.294, 9.749, 9.292], [3.594, 3.358, 7.538], [1.761, 10.37, 5.054], [9.786, 7.435, 8.072], [0.758, 8.981, 2.766], [9.618, 0.914, 8.096], [8.651, 6.133, 1.168], [10.883, 6.908, 4.107], [2.301, 3.518, 10.782], [10.646, 10.923, 4.364], [9.886, 4.096, 3.779], [8.689, 9.424, 1.637], [9.262, 3.236, 8.134], [5.905, 6.909, 1.732], [2.682, 7.676, 2.361], [1.153, 4.485, 4.017], [8.191, 6.226, 10.543], [5.573, 2.516, 8.475], [9.566, 11.361, 2.383], [2.298, 10.298, 7.958], [0.798, 1.606, 5.082], [6.751, 10.054, 0.529]]}}, "run_times": ["melt and quenches on learned NEPs in LAMMPS, and an anneal on PET-MAD-S 1.6, 6 runs (111 to 112 atoms): 6,137 to 6,366 s each on 4 vCPUs (AMD EPYC).", "r²SCAN+rVV10 relaxation in VASP, 6 runs (111 to 112 atoms): 428 to 1,588 s each on 16 vCPUs (AMD EPYC, Intel Xeon).", "r²SCAN response to a field in VASP, 3 runs (111 atoms): 1,666 to 2,311 s each on 16 vCPUs (AMD EPYC).", "r²SCAN+rVV10 force constants in VASP, 3 runs (111 atoms): 417 to 959 s each on 16 vCPUs (AMD EPYC, Intel Xeon).", "r²SCAN+rVV10 elastic constants in VASP, 6 runs (111 to 112 atoms): 674 to 1,329 s each on 16 vCPUs (AMD EPYC, Intel Xeon).", "HSE06 levels in VASP, 4 runs (111 atoms): 94 to 150 s each on 16 vCPUs (AMD EPYC, Intel Xeon).", "r²SCAN optical spectrum in VASP, 4 runs (111 atoms): 573 to 745 s each on 16 vCPUs (AMD EPYC).", "r²SCAN response to a field in VASP, with no result: 54 s on 16 vCPUs (Intel Xeon)."]}